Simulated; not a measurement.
{"formula": "C24H20N2O6", "space_group": "P-1", "property": "refractive index and optical absorption", "method": {"name": "r²SCAN+rVV10 by independent particles, moved to HSE06's gap, without excitons, local fields, phonons or spin–orbit coupling", "program": "dft", "known_error": "In our tests on three crystals of molecules or rare-gas atoms the refractive index was 6 to 9% too high, partly because their relaxed cells are denser than the measured ones."}, "notes": ["Local fields, which are strong in a molecule or a molecular ion, would lower the index most along its bonds, and can halve the birefringence, though they hardly changed a carbonate's.", "The onsets rest on HSE06's gap, which is too narrow in such crystals, and leave out excitons, which lower a real edge and so take back much of that error, or reverse it. In our two tests, that gap lay 0.3 and 0.4 eV above the measured edge of absorption.", "Coordinates of k are in the reciprocal axes of the conventional cell.", "The remaining notes are on the crystal's structure and ground state.", "In a crystal of molecules, the gap in r²SCAN+rVV10 was typically 35 to 45% narrower than by G₀W₀ in our tests."], "caution": "Some of these results are doubtful; see the notes after them.", "structure": {"cell": {"a": 7.795, "b": 8.132, "c": 8.283, "alpha": 86.31, "beta": 82.23, "gamma": 65.75}, "sites": [["C", "2i", 0.0122, 0.3046, 0.1116], ["C", "2i", 0.0348, 0.5748, 0.7581], ["C", "2i", 0.0904, 0.9878, 0.4505], ["C", "2i", 0.1181, 0.7633, 0.9197], ["C", "2i", 0.174, 0.8546, 0.3314], ["C", "2i", 0.1849, 0.0973, 0.4709], ["C", "2i", 0.2093, 0.5269, 0.6618], ["C", "2i", 0.1983, 0.2507, 0.0143], ["C", "2i", 0.2918, 0.714, 0.8255], ["C", "2i", 0.3359, 0.5957, 0.6965], ["C", "2i", 0.344, 0.8354, 0.2414], ["C", "2i", 0.3535, 0.0696, 0.3745], ["H", "2i", 0.08, 0.8558, 0.0196], ["H", "2i", 0.1098, 0.7647, 0.3077], ["H", "2i", 0.129, 0.2042, 0.5597], ["H", "2i", 0.1986, 0.4415, 0.1913], ["H", "2i", 0.2408, 0.4378, 0.5599], ["H", "2i", 0.3716, 0.1037, 0.8365], ["H", "2i", 0.3923, 0.7655, 0.8529], ["H", "2i", 0.4139, 0.7331, 0.1486], ["H", "2i", 0.4289, 0.1537, 0.3869], ["H", "2i", 0.4721, 0.5562, 0.6222], ["O", "2i", 0.0858, 0.4941, 0.2761], ["O", "2i", 0.2345, 0.1354, 0.8982], ["O", "2i", 0.3141, 0.3111, 0.0429], ["N", "2i", 0.4335, 0.9404, 0.2625]], "relaxed_in": "r²SCAN+rVV10", "starting_structure": "a measured one from the Crystallography Open Database"}, "values": {"refractive_index_at_long_wavelengths": 1.82, "electronic_permittivity": 3.32, "refractive_index_at_589_nm": 1.88, "refractive_index_at_589_nm_by_polarisation": {"at 48° from c": 1.51, "at 35° from b": 1.99, "at 33° from a": 2.11}, "birefringence_at_long_wavelengths": 0.521, "birefringence_at_589_nm": 0.598, "abbe_number": 17, "onset_of_direct_absorption_at_1_per_μm_eV": 3.36, "onset_above_band_gap_eV": 0.02, "onset_of_direct_absorption_at_10_per_μm_eV": 4.15, "direct_absorption_at_589_nm_per_μm": 0, "efficiency_of_an_ideal_solar_cell_0.5_μm_thick_by_direct_absorption_percent": 1.0}, "ground_state": {"method": "r²SCAN+rVV10", "program": "dft", "energy_above_hull_meV_per_atom": 188, "magnetic_order": "none"}, "notes_on_the_results": {"notes": ["Every transition is moved up by 0.77 eV, which makes the least direct gap 3.35 eV, as in HSE06. That is also its band gap, to within 0.02 eV.", "The transition across r²SCAN+rVV10's least direct gap, at the zone-boundary point k = (0, 0, 0.5), is weak: its Kane energy 2|p|²/m is 0.07 eV, as a mean over polarisations. The first transition at that point whose mean Kane energy is 1 eV or more lies 1.48 eV higher.", "Some polarisation reaches 1 per μm at 3.35 eV, but from 3.61 to 4.10 eV none does, and only at 4.32 eV do they all. The first polarisation lies at 44° from b and the last at 49° from b, 61° apart. In between, the strongest absorption falls back to 0.00 per μm, at 3.78 eV.", "Up to 10 eV, the mean ε₂, smoothed by 0.1 eV, has 5 peaks, of which the lowest in energy and the most prominent are 2.8 at 4.4 eV, 4.6 at 4.9 eV, 3.8 at 5.8 eV and 4.1 at 6.6 eV.", "A weaker band lies below the main absorption, and the onset at 1 per μm may be either's.", "The remaining notes are on the crystal's structure and ground state.", "Its volume ends 6% smaller than in the measured structure from which it began. The calculation leaves out thermal and zero-point expansion."]}, "run_times": {"this_property": ["HSE06 single point with band energies (52 atoms, 3×3×3 k-mesh, bands at 9 k-points): 29 s on 32 vCPUs (AMD EPYC).", "r²SCAN+rVV10 single point with independent-particle optics (52 atoms, 48 k-points, 201 bands, k·p interpolation between the k-points): 45 s on 16 vCPUs (AMD EPYC).", "r²SCAN+rVV10 single point with independent-particle optics (52 atoms, 48 k-points, 1 k-point for the optics, 72 empty bands): 31 s on 16 vCPUs (AMD EPYC).", "Together these used 36 vCPU-minutes."]}}